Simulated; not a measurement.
{"formula": "TcBr3Cl", "space_group": "Cc", "property": "electric field gradients and quadrupole couplings", "method": {"name": "r²SCAN+rVV10", "program": "dft", "known_error": "In our tests on 74 crystals, none a known magnet or with a U, 83 quadrupole couplings lay typically 10% from the measured ones, but small ones can be far off, and in four salts with nearly degenerate d orbitals Fe's Mössbauer splittings were mostly 1.6 to 3 times too large."}, "notes": ["The gradients are for atoms at rest. Vzz is the tensor's principal value of largest size. A coupling is the size of eQVzz/h, for the isotope's tabulated quadrupole moment Q (Stone, IAEA, INDC(NDS)-0833, 2021). A site's number counts its element's sites in the structure's order.", "The gradients are those of the magnetic state, whose order, uneven filling of the orbitals or slight distortion can give a site a gradient or an asymmetry that the structure's symmetry forbids. Where it makes a site's atoms differ, the largest is given. An NQR line leaves out the hyperfine field of that order, which would split it.", "The remaining notes are on the crystal's structure and ground state.", "Without a U, the gap in r²SCAN+rVV10 of a compound with moments on an open d shell can be several times too narrow.", "r²SCAN+rVV10 can choose the wrong magnetic order, or give one to a crystal that really has none."], "structure": {"cell": {"a": 7.279, "b": 14.551, "c": 6.308, "beta": 123.35}, "sites": [["Tc", "4a", 0, 0.0723, 0], ["Br", "4a", 0.2329, 0.061, 0.4792], ["Br", "4a", 0.2456, 0.1828, 1.0013], ["Br", "4a", 0.2637, 0.4404, 0.0209], ["Cl", "4a", 0.2705, 0.3222, 0.4973]], "relaxed_in": "r²SCAN+rVV10", "starting_structure": "a calculated one from the Alexandria database"}, "values": {"sites": {"Tc": {"Vzz_1e21_V_per_m2": 3.73, "asymmetry": 0.39, "isotope": "99Tc", "quadrupole_coupling_size_MHz": 11.6, "highest_NQR_line_MHz": 1.92}, "Br1": {"Vzz_1e21_V_per_m2": -31.9, "asymmetry": 0.41, "isotope": "79Br", "quadrupole_coupling_size_MHz": 238, "highest_NQR_line_MHz": 122}, "Br2": {"Vzz_1e21_V_per_m2": 34.8, "asymmetry": 0.22, "isotope": "79Br", "quadrupole_coupling_size_MHz": 260, "highest_NQR_line_MHz": 131}, "Br3": {"Vzz_1e21_V_per_m2": -31.8, "asymmetry": 0.39, "isotope": "79Br", "quadrupole_coupling_size_MHz": 237, "highest_NQR_line_MHz": 122}, "Cl": {"Vzz_1e21_V_per_m2": 16.1, "asymmetry": 0.16, "Vzz_axis": "towards a neighbouring Tc", "isotope": "35Cl", "quadrupole_coupling_size_MHz": 31.8, "highest_NQR_line_MHz": 16.0}}}, "ground_state": {"method": "r²SCAN+rVV10", "program": "dft", "energy_above_hull_meV_per_atom": 5, "magnetic_order": "antiferromagnetic"}, "notes_on_the_results": {"notes": ["By Löwdin's projections, Cl's p orbital along the axis of Vzz holds 1.58 electrons, and the two across it 1.87 each on average. These counts move charge from anions to cations, so they compare only between sites with like neighbours, and to about 0.03 electron. In our tests such counts followed large changes of a gradient, but not always those of about 10%."]}, "run_times": {"this_property": ["r²SCAN+rVV10 single point with electric field gradients (20 atoms, 80 k-points, spin-polarised): 99 s on 16 vCPUs (Intel Xeon).", "r²SCAN+rVV10 single point (20 atoms, 80 k-points, spin-polarised): 60 s on 16 vCPUs (AMD EPYC).", "Together these used 42 vCPU-minutes."]}}